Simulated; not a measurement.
{"formula": "CaAl2O(BO3)2", "space_group": "R-3c", "property": "point defect", "of": {"defect": "Be on B's site"}, "method": {"name": "r²SCAN supercell at one k-point, searched from several starting structures in PBEsol, corrected for its size, and set against HSE06's band edges", "program": "VASP 6.6.1, with our DFT code for the band edges and the permittivity, and pydefect 0.10.1 for the correction", "known_error": "Twenty-four acceptors' levels were 0.26 eV from measured ones on average, and mostly too deep; formation energies were 0.5 eV off for Schottky and Frenkel pairs, nearly all in halides, and a like calculation of neutral oxygen vacancies was 0.8 eV off."}, "notes": ["Charges from +1 to −1 were calculated, in a supercell of 96 atoms whose images lie 9.6 Å apart. There, at one mean-value k-point, away from Γ, VASP relaxed nine defect structures with PBEsol, and then, with r²SCAN, the best at each charge that the defect held. A relaxation stops, often at its first step in the second functional, once it is predicted to gain under 4 meV more in the first or 8 meV in the second, and that gain is counted. One that runs out of steps may have up to 50 meV left. The size correction (after Kumagai and Oba) uses a static permittivity of 4.1 to 6.3 by axis.", "Only the nearest neighbours are listed, so longer bonds may be left out.", "The remaining notes are on the crystal's structure and ground state.", "The gap in r²SCAN is typically 20 to 30% too narrow, by our tests."], "caution": "Some of these results are doubtful; see the notes after them.", "values": {"stable_charges": null, "transition_levels": null, "formation_energy_with_fermi_level_at_valence_band_top_eV": null, "formation_energy_with_fermi_level_in_mid_gap_eV": null}, "structure": {"cell": {"a": 4.821, "c": 46.675}, "sites": [["Ca", "6b", 0, 0, 0], ["Al", "12c", 0, 0, 0.2141], ["B", "12c", 0, 0, 0.1343], ["O", "6a", 0, 0, 0.25], ["O", "36f", 0.0316, 0.4032, 0.0314]], "relaxed_in": "r²SCAN", "starting_structure": "a calculated one from the Materials Project"}, "ground_state": {"method": "r²SCAN", "program": "our DFT code", "energy_above_hull_meV_per_atom": 20, "magnetic_order": "none"}, "notes_on_the_results": {"notes": ["The band edges are HSE06's, by our DFT code, 6.6 eV apart. Aligned by the mean electrostatic potential, HSE06's valence-band top lies 0.81 eV below r²SCAN's, and its conduction-band bottom 0.31 eV above r²SCAN's, whose gap is 5.47 eV with the supercell's settings. Unless it is said below, a deep level stays put while those edges move, so its depth changes by that edge's shift.", "The defect's levels aren't settled, since at a charge of +1 a run didn't finish or didn't settle.", "The study goes on without counting those runs of the defect, so none of the numbers below is settled. As the Fermi level rises through the gap, the defect's charge goes from 0 to −1. (0/−1) lies 2.35 eV above the valence-band top and 4.24 eV below the conduction-band bottom: its hole traps itself on a single O (one with 1 Al, 1 Be and 1 Ca neighbours). That comes from the closed shell's own orbital, counted from the band edge, which avoids the self-interaction that spreads such a carrier. This level moves with that edge, so HSE06's shift is no part of its depth. A missing state could only deepen the acceptor level.", "At a charge of −1, it has 3 O at 1.51 Å, where B had 3 O at 1.37 Å. At a charge of 0 the defect has the trapped hole. 83% of its orbital is on one O. The O's bond to Be, of 1.52 Å, lengthens by 0.07 Å, its bond to Al, of 1.72 Å, lengthens by 0.11 Å, and its bond to Ca, of 2.22 Å, lengthens by 0.27 Å.", "Formation energy, not settled: 1.03 eV with the Fermi level in mid-gap (1.97 eV at the valence-band top and −2.27 eV at the conduction-band bottom), under the conditions of growth that favour the defect most, with chemical potentials, counted from the elements at 0 K, of −4.99 eV for Be and −5.10 eV for B, in equilibrium with O₂ gas at 1000 K and 1 bar, solid Al₂O₃ from the Materials Project, solid CaB₂O₄ from the Materials Project, solid BeAl₂O₄ from the Materials Project and solid Ca₂B₂O₅ from the Materials Project. Where the energy is below zero, the defect would form until it had moved the Fermi level. These energies put the crystal 20 meV per atom above its competing phases of other formulas, which is within the functional's error, so it is taken as level with them, which narrows the chemical potentials' range or fixes them.", "At a charge of 0 the defect can capture an electron from the conduction-band bottom, which frees 4.24 eV. Its luminescence isn't settled, since its levels aren't, so these numbers are only for information. The atoms then move, by 2.4 amu^½ Å in mass-weighted distance, and give 1.41 eV to phonons, so the emission peaks at 2.82 eV. Of that relaxation, 0.40 eV is the correction for the cell's size, mostly for the ions' polarisation beyond it. The motion and its forces are only those within the cell. By the forces that set off that motion, the phonons' mean energy is 84 meV, and so the Huang–Rhys factor is 17. That makes the band 0.81 eV wide at half its height in the cold, and 0.84 eV at 300 K. The two states' parabolas cross 1.4 eV up, which is the classical barrier to capture without light. Any error in HSE06's gap passes into these energies.", "At a charge of +1 at least one starting structure didn't settle, or rearranged the whole cell, and is left out.", "These further numbers aren't settled. A state at a charge of +1 isn't counted, since this method can't put a further, loosely held hole on the same footing as the trapped first one. If it is counted, then by r²SCAN's own states, at +1, 0 and −1, without the trapped one, (+1/0) lies 0.83 eV above the valence-band top."]}, "run_times": {"this_property": ["Our DFT code, r²SCAN single point (24 atoms, 49 k-points): 8 s on 4 vCPUs (Intel Xeon 6975P-C).", "Our DFT code, HSE06 single point (24 atoms, 16 k-points): 17 s on 16 vCPUs (AMD EPYC).", "Our DFT code, r²SCAN single point with band energies (24 atoms, 100 k-points, bands at 4 k-points): 10 s on 4 vCPUs (AMD EPYC).", "Our DFT code, r²SCAN DFPT Γ-point phonons, permittivity and Born charges with their ground state (24 atoms, 49 k-points, further k-points of its own for the field's response): 34 s on 16 vCPUs (AMD EPYC).", "pydefect, finite-size charge corrections, 13 runs: 2 to 4 s each on 4 vCPUs, summing to 34 s.", "Its runs, timed or not, include those on the perfect crystal, and any on an element, but not those behind its hull of competing phases."]}}